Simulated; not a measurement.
{"material": "Ag(111) on N-ended Ta₂N(0001) (ε-Fe₂N structure)", "family": "metal films on conducting carbides and nitrides", "design": {"metal": "Ag(111)", "substrate": "Ta2N(0001):N"}, "interface": "Ag(111) on N-ended Ta₂N(0001) (ε-Fe₂N structure)", "metal_structure": "fcc", "model": "A clean film on a clean face, at 0 K. It is strained to a common cell with at least six of its atoms to a layer, and never to a smaller one or a multiple of that, even where the two lattices match, so it usually meets the face at many different sites. The work of adhesion is the work to part them, or twice the metal's surface energy if that is less. The contact angle follows from it by the Young–Dupré equation.", "method": "r²SCAN+rVV10 with PAW at 450 eV, in the DFT code. The learned potential PET-MAD searched for the face's reconstruction and the film's placing, and DFT relaxed the lowest that it found, with the ceramic's lower half held and the film's outer layers rigid. There is no dipole correction. Each material's crystal and surface energy, and an insulator's band edges, were calculated once beforehand, and aren't among this design's timed runs.", "check_against_measurements": {"summary": "The work of adhesion was compared with published wetting, mostly read at second hand (Samsonov 1980, Xiao 1996, Nicholas 1998, Frage 2002, and others). Nearly all is of liquid drops, whose works were divided by 0.78, the median ratio of the liquids' measured tensions to the calculated surface energies. Only six pairs on these crystals were scored, too few for a verdict. Changes between Ag, Cu, Co and Ni on TiN were 0.89 J/m² off, against 1.68 for predicting none. The one change of substrate was 2.7 J/m² off, against a single doubtful angle for Co on ZrN, so the least change is supported only for a change of metal. On TiN and TiC, Ag, Cu, Co and Sn came out 0.5 to 1.2 J/m² too high. Pairs that reacted in the laboratory or were disputed were left out, though some are allowed here, such as Co on TiC. The angle was not scored, and the height is unchecked. Those six are all on the rock salt structure. Two that were found later, Cu on Mo₂C and Ag on Ti₂SnC, were missed by 0.1 and 0.2 J/m². The second was calculated to wet fully, so its value is just twice silver's surface energy. The other structures are unchecked, as are films of Sb, Bi and compounds.", "properties": {"work of adhesion": {"bar": "missed, with an error in a change of 1.30 J/m² where at most 0.45 was allowed, on 4 independent changes where 8 were needed", "least_change_taken_as_resolved": "1.5 J/m²"}}}, "warnings": ["This face's ending names its highest atoms, or an ionic crystal's highest cation, which needn't make up its whole outer plane."], "work_of_adhesion_J_per_m2": 1.33, "work_to_part_J_per_m2": 1.33, "work_to_part_before_sides_relax_J_per_m2": 1.47, "work_to_part_by_PET_MAD_J_per_m2": 1.04, "given_back_as_sides_relax_J_per_m2": {"film": 0.05, "ceramic": 0.09}, "contact_angle_degrees": 86, "metal_surface_energy_J_per_m2": 1.24, "ceramic_surface_energy_mean_of_both_faces_J_per_m2": 3.24, "first_layer_above_highest_ceramic_atom_angstrom": 1.99, "first_layer_to_nearest_ceramic_atom": {"Ag–Ta": {"least_angstrom": 3.07, "mean_angstrom": 3.22, "film_atoms": 13, "film_atoms_near_the_least": 12, "near_means_within_angstrom": 0.35}, "Ag–N": {"least_angstrom": 2.19, "mean_angstrom": 2.53, "film_atoms": 13, "film_atoms_near_the_least": 8, "near_means_within_angstrom": 0.35}}, "in_the_top_angstrom_of_a_cell_of_the_bare_face": "2 N and 3 Ta", "area_angstrom2": 96.5, "film_principal_strains": [0.0161, 0.0161], "angle_as_laid_between_film_shortest_in_plane_bond_and_face_shortest_repeat_degrees": 13.9, "k_mesh": [3, 3, 1], "crystals": ["Ta₂N is indexed in P-31m, with a = 5.279 Å, c = 4.921 Å, as DFT relaxed it. It started from the Materials Project's entry mp-1079438, which PET-MAD relaxed first."], "structure_relaxed_by_PET_MAD": {"cell_angstrom": [[10.558, 0.0, 0.0], [-5.279, 9.143, 0.0], [0.0, 0.0, 28.355]], "elements": ["Ta", "Ta", "Ta", "Ta", "Ta", "Ta", "Ta", "Ta", "Ta", "Ta", "Ta", "Ta", "N", "N", "N", "N", "Ta", "Ta", "Ta", "Ta", "Ta", "Ta", "Ta", "Ta", "Ta", "Ta", "Ta", "Ta", "N", "N", "N", "N", "N", "N", "N", "N", "Ta", "Ta", "Ta", "Ta", "Ta", "Ta", "Ta", "Ta", "Ta", "Ta", "Ta", "Ta", "N", "N", "N", "N", "Ta", "Ta", "Ta", "Ta", "Ta", "Ta", "Ta", "Ta", "Ta", "Ta", "Ta", "Ta", "N", "N", "N", "N", "N", "N", "N", "N", "Ag", "Ag", "Ag", "Ag", "Ag", "Ag", "Ag", "Ag", "Ag", "Ag", "Ag", "Ag", "Ag", "Ag", "Ag", "Ag", "Ag", "Ag", "Ag", "Ag", "Ag", "Ag", "Ag", "Ag", "Ag", "Ag", "Ag", "Ag", "Ag", "Ag", "Ag", "Ag", "Ag", "Ag", "Ag", "Ag", "Ag", "Ag", "Ag", "Ag", "Ag", "Ag", "Ag", "Ag", "Ag", "Ag", "Ag", "Ag", "Ag", "Ag", "Ag", "Ag"], "positions_angstrom": [[1.722, 2.978, 5.5], [-0.917, 7.549, 5.5], [7.001, 2.978, 5.5], [4.362, 7.549, 5.5], [4.36, 1.595, 5.501], [1.721, 6.167, 5.501], [-0.918, 1.595, 5.501], [-3.558, 6.167, 5.501], [-3.436, 9.143, 5.504], [-0.796, 4.571, 5.504], [1.843, 9.143, 5.504], [4.483, 4.571, 5.504], [5.28, 0.0, 6.625], [2.64, 4.572, 6.625], [0.001, 0.0, 6.625], [-2.639, 4.572, 6.625], [0.874, 1.514, 7.87], [-1.766, 6.085, 7.87], [6.152, 1.514, 7.87], [3.513, 6.085, 7.87], [3.513, 3.058, 7.87], [0.874, 7.63, 7.87], [8.792, 3.058, 7.87], [6.152, 7.63, 7.87], [3.531, 0.0, 7.868], [0.892, 4.572, 7.868], [8.81, 0.0, 7.868], [6.171, 4.572, 7.868], [2.639, 1.524, 9.115], [-0.0, 6.096, 9.115], [7.918, 1.524, 9.115], [5.279, 6.096, 9.115], [0.0, 3.048, 9.115], [-2.64, 7.62, 9.115], [5.279, 3.048, 9.115], [2.64, 7.62, 9.115], [1.754, 3.035, 10.374], [-0.886, 7.61, 10.383], [7.037, 3.042, 10.378], [4.395, 7.609, 10.383], [4.393, 1.529, 10.377], [1.754, 6.103, 10.375], [-0.88, 1.526, 10.379], [-3.523, 6.105, 10.384], [1.77, -0.005, 10.387], [-0.869, 4.572, 10.382], [7.047, -0.002, 10.378], [4.409, 4.574, 10.376], [5.277, 0.005, 11.559], [2.639, 4.569, 11.551], [0.001, -0.007, 11.568], [-2.635, 4.576, 11.563], [0.895, 1.524, 12.805], [-1.751, 6.106, 12.815], [6.167, 1.554, 12.779], [3.513, 6.106, 12.789], [3.535, 3.031, 12.779], [0.873, 7.608, 12.8], [-1.743, 3.035, 12.793], [-4.4, 7.603, 12.825], [3.508, -0.002, 12.812], [0.861, 4.566, 12.785], [8.77, -0.005, 12.794], [6.138, 4.58, 12.796], [2.652, 1.542, 13.817], [0.016, 6.076, 13.825], [7.917, 1.53, 13.762], [5.252, 6.081, 13.82], [0.013, 3.042, 13.792], [-2.642, 7.614, 13.814], [5.275, 3.047, 13.813], [2.627, 7.616, 13.788], [13.842, 3.125, 15.84], [10.978, 2.45, 15.913], [8.158, 1.648, 15.931], [15.89, 0.798, 15.659], [11.929, 5.181, 15.792], [8.829, 4.489, 15.668], [16.691, 3.716, 15.879], [9.839, 7.254, 15.828], [6.952, 6.596, 15.832], [14.718, 5.874, 15.888], [13.055, 0.306, 15.848], [5.01, 8.819, 15.583], [12.712, 7.987, 15.918], [15.485, 2.556, 18.138], [12.636, 1.914, 18.166], [9.818, 1.182, 18.149], [17.501, 0.485, 18.164], [13.471, 4.724, 18.156], [10.598, 4.058, 18.141], [7.794, 3.313, 18.158], [11.444, 6.826, 18.162], [8.591, 6.119, 18.13], [5.776, 5.4, 18.17], [9.398, 8.923, 18.12], [6.553, 8.241, 18.111], [14.326, 7.546, 18.152], [17.124, 2.133, 20.502], [14.282, 1.43, 20.502], [11.439, 0.727, 20.502], [8.596, 0.023, 20.502], [15.094, 4.243, 20.502], [12.251, 3.54, 20.502], [9.409, 2.837, 20.502], [13.063, 6.354, 20.502], [10.221, 5.65, 20.502], [7.378, 4.947, 20.502], [11.033, 8.464, 20.502], [8.19, 7.76, 20.502], [5.348, 7.057, 20.502], [13.876, 3.071, 22.855], [11.033, 2.368, 22.855], [8.19, 1.664, 22.855], [15.906, 0.961, 22.855], [11.845, 5.181, 22.855], [9.003, 4.478, 22.855], [16.718, 3.774, 22.855], [9.815, 7.291, 22.855], [6.972, 6.588, 22.855], [14.688, 5.884, 22.855], [13.063, 0.258, 22.855], [4.942, 8.698, 22.855], [12.657, 7.994, 22.855]]}, "structure_relaxed_by_DFT": {"cell_angstrom": [[10.558, 0.0, 0.0], [-5.279, 9.143, 0.0], [0.0, 0.0, 28.355]], "elements": ["Ta", "Ta", "Ta", "Ta", "Ta", "Ta", "Ta", "Ta", "Ta", "Ta", "Ta", "Ta", "N", "N", "N", "N", "Ta", "Ta", "Ta", "Ta", "Ta", "Ta", "Ta", "Ta", "Ta", "Ta", "Ta", "Ta", "N", "N", "N", "N", "N", "N", "N", "N", "Ta", "Ta", "Ta", "Ta", "Ta", "Ta", "Ta", "Ta", "Ta", "Ta", "Ta", "Ta", "N", "N", "N", "N", "Ta", "Ta", "Ta", "Ta", "Ta", "Ta", "Ta", "Ta", "Ta", "Ta", "Ta", "Ta", "N", "N", "N", "N", "N", "N", "N", "N", "Ag", "Ag", "Ag", "Ag", "Ag", "Ag", "Ag", "Ag", "Ag", "Ag", "Ag", "Ag", "Ag", "Ag", "Ag", "Ag", "Ag", "Ag", "Ag", "Ag", "Ag", "Ag", "Ag", "Ag", "Ag", "Ag", "Ag", "Ag", "Ag", "Ag", "Ag", "Ag", "Ag", "Ag", "Ag", "Ag", "Ag", "Ag", "Ag", "Ag", "Ag", "Ag", "Ag", "Ag", "Ag", "Ag", "Ag", "Ag", "Ag", "Ag", "Ag", "Ag"], "positions_angstrom": [[1.722, 2.978, 5.5], [-0.917, 7.549, 5.5], [7.001, 2.978, 5.5], [4.362, 7.549, 5.5], [4.36, 1.595, 5.501], [1.721, 6.167, 5.501], [-0.918, 1.595, 5.501], [-3.558, 6.167, 5.501], [-3.436, 9.143, 5.504], [-0.796, 4.571, 5.504], [1.843, 9.143, 5.504], [4.483, 4.571, 5.504], [5.28, 0.0, 6.625], [2.64, 4.572, 6.625], [0.001, 0.0, 6.625], [-2.639, 4.572, 6.625], [0.874, 1.514, 7.87], [-1.766, 6.085, 7.87], [6.152, 1.514, 7.87], [3.513, 6.085, 7.87], [3.513, 3.058, 7.87], [0.874, 7.63, 7.87], [8.792, 3.058, 7.87], [6.152, 7.63, 7.87], [3.531, 0.0, 7.868], [0.892, 4.572, 7.868], [8.81, 0.0, 7.868], [6.171, 4.572, 7.868], [2.639, 1.524, 9.115], [-0.0, 6.096, 9.115], [7.918, 1.524, 9.115], [5.279, 6.096, 9.115], [0.0, 3.048, 9.115], [-2.64, 7.62, 9.115], [5.279, 3.048, 9.115], [2.64, 7.62, 9.115], [1.754, 3.038, 10.363], [-0.887, 7.613, 10.371], [7.033, 3.043, 10.367], [4.396, 7.612, 10.373], [4.392, 1.528, 10.369], [1.752, 6.103, 10.363], [-0.883, 1.53, 10.374], [-3.522, 6.105, 10.37], [1.767, -0.003, 10.376], [-0.875, 4.574, 10.369], [7.043, -0.002, 10.368], [4.408, 4.571, 10.361], [5.274, -0.002, 11.549], [2.638, 4.568, 11.533], [0.002, -0.004, 11.557], [-2.638, 4.576, 11.548], [0.899, 1.531, 12.808], [-1.75, 6.108, 12.816], [6.169, 1.556, 12.772], [3.521, 6.113, 12.772], [3.533, 3.023, 12.77], [0.88, 7.594, 12.792], [-1.744, 3.026, 12.778], [-4.393, 7.6, 12.818], [3.505, -0.003, 12.814], [0.854, 4.561, 12.777], [8.769, -0.004, 12.787], [6.131, 4.581, 12.782], [2.661, 1.538, 13.794], [0.017, 6.073, 13.798], [7.914, 1.53, 13.743], [5.241, 6.086, 13.782], [0.004, 3.039, 13.77], [-2.642, 7.615, 13.795], [5.279, 3.06, 13.776], [2.627, 7.616, 13.758], [13.843, 3.126, 15.831], [10.984, 2.441, 15.891], [8.168, 1.646, 15.915], [15.882, 0.82, 15.677], [11.928, 5.183, 15.779], [8.846, 4.482, 15.659], [16.692, 3.708, 15.843], [9.85, 7.268, 15.787], [6.965, 6.587, 15.794], [14.713, 5.884, 15.843], [13.047, 0.316, 15.828], [5.013, 8.814, 15.543], [12.707, 8.001, 15.89], [15.487, 2.563, 18.096], [12.64, 1.912, 18.131], [9.816, 1.184, 18.112], [17.508, 0.488, 18.131], [13.477, 4.729, 18.121], [10.596, 4.054, 18.1], [7.786, 3.307, 18.119], [11.441, 6.82, 18.117], [8.6, 6.123, 18.081], [5.767, 5.408, 18.115], [9.388, 8.923, 18.088], [6.549, 8.231, 18.066], [14.318, 7.544, 18.103], [17.121, 2.134, 20.424], [14.279, 1.431, 20.424], [11.436, 0.728, 20.424], [8.594, 0.024, 20.424], [15.091, 4.244, 20.424], [12.248, 3.541, 20.424], [9.406, 2.838, 20.424], [13.06, 6.354, 20.424], [10.218, 5.651, 20.424], [7.375, 4.948, 20.424], [11.03, 8.464, 20.424], [8.188, 7.761, 20.424], [5.345, 7.058, 20.424], [13.873, 3.072, 22.776], [11.03, 2.369, 22.776], [8.188, 1.666, 22.776], [15.903, 0.962, 22.776], [11.842, 5.182, 22.776], [9.0, 4.479, 22.776], [16.715, 3.776, 22.776], [9.812, 7.292, 22.776], [6.969, 6.589, 22.776], [14.685, 5.886, 22.776], [13.06, 0.259, 22.776], [4.939, 8.699, 22.776], [12.654, 7.996, 22.776]]}, "run_times": ["search of a film's placings with PET-MAD (124 atoms): 57 s on 16 vCPUs (AMD EPYC).", "r²SCAN+rVV10 relaxation of a slab, 5 runs (52 to 124 atoms): 72 to 350 s each on 16 vCPUs (AMD EPYC)."]}